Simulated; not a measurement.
{"formula": "AgZn3F8", "space_group": "Cm", "property": "electric field gradients and quadrupole couplings", "method": {"name": "r²SCAN", "program": "dft", "known_error": "In our tests on 74 crystals, none a known magnet or with a U, 83 quadrupole couplings lay typically 10% from the measured ones, but small ones can be far off, and in four salts with nearly degenerate d orbitals Fe's Mössbauer splittings were mostly 1.6 to 3 times too large."}, "notes": ["The gradients are for atoms at rest. Vzz is the tensor's principal value of largest size. A coupling is the size of eQVzz/h, for the isotope's tabulated quadrupole moment Q (Stone, IAEA, INDC(NDS)-0833, 2021). A site's number counts its element's sites in the structure's order.", "The gradients are those of the magnetic state, whose order, uneven filling of the orbitals or slight distortion can give a site a gradient or an asymmetry that the structure's symmetry forbids. Where it makes a site's atoms differ, the largest is given. An NQR line leaves out the hyperfine field of that order, which would split it.", "The remaining notes are on the crystal's structure and ground state.", "r²SCAN can choose the wrong magnetic order, or give one to a crystal that really has none."], "caution": "Some of these results are doubtful; see the notes after them.", "structure": {"cell": {"a": 12.468, "b": 3.994, "c": 6.457, "beta": 96.57}, "sites": [["Ag", "2a", 0, 0, 0], ["Zn", "2a", 0.1408, 0, 0.4745], ["Zn", "2a", 0.308, 0, 0.8685], ["Zn", "2a", 0.4462, 0, 0.4643], ["F", "2a", 0.1461, 0, 0.1707], ["F", "2a", 0.1538, 0, 0.783], ["F", "2a", 0.299, 0, 0.5367], ["F", "2a", 0.4052, 0, 0.1474], ["F", "2a", 0.4733, 0, 0.7868], ["F", "2a", 0.6087, 0, 0.4561], ["F", "2a", 0.8359, 0, 0.8728], ["F", "2a", 0.9716, 0, 0.4378]], "relaxed_in": "r²SCAN", "starting_structure": "a calculated one from the Alexandria database"}, "values": {"sites": {"Ag": {"Vzz_1e21_V_per_m2": 16.0, "asymmetry": 0.22}, "Zn1": {"Vzz_1e21_V_per_m2": -2.35, "asymmetry": 0.01, "Vzz_axis": "at 19° to its shortest bond (to F)", "isotope": "67Zn", "quadrupole_coupling_size_MHz": 6.93, "highest_NQR_line_MHz": 2.08}, "Zn2": {"Vzz_1e21_V_per_m2": -4.37, "asymmetry": 0.98, "isotope": "67Zn", "quadrupole_coupling_size_MHz": 12.9, "highest_NQR_line_MHz": 3.42}, "Zn3": {"Vzz_1e21_V_per_m2": -2.14, "asymmetry": 0.09, "Vzz_axis": "towards a neighbouring F", "isotope": "67Zn", "quadrupole_coupling_size_MHz": 6.32, "highest_NQR_line_MHz": 1.89}, "F1": {"Vzz_1e21_V_per_m2": 15.1, "asymmetry": 0.51}, "F2": {"Vzz_1e21_V_per_m2": -8.17, "asymmetry": 0.65}, "F3": {"Vzz_1e21_V_per_m2": 7.97, "asymmetry": 0.89}, "F4": {"Vzz_1e21_V_per_m2": 7.09, "asymmetry": 0.07}, "F5": {"Vzz_1e21_V_per_m2": 3.21, "asymmetry": 0.52}, "F6": {"Vzz_1e21_V_per_m2": -8.14, "asymmetry": 0.58}, "F7": {"Vzz_1e21_V_per_m2": -10.5, "asymmetry": 0.09}, "F8": {"Vzz_1e21_V_per_m2": 6.14, "asymmetry": 0.84}}}, "ground_state": {"method": "r²SCAN", "program": "dft", "energy_above_hull_meV_per_atom": 94, "magnetic_order": "ferromagnetic", "kind_of_order_is_decided_in_this_method": false}, "notes_on_the_results": {"notes": ["Where the asymmetry is near 1, Vzz's sign and axis say little.", "The remaining notes are on the crystal's structure and ground state.", "The magnetic order is undecided, since the lowest states are too close to rank with confidence.", "The gap depends on the order: in r²SCAN and on the same k-points, another state, with opposed spins and no net moment, has a gap that is 0.05 eV wider.", "Without a U, the gap in r²SCAN of a compound with moments on an open d shell can be several times too narrow."]}, "run_times": {"this_property": ["r²SCAN single point with electric field gradients (12 atoms, 288 k-points, spin-polarised): 26 s on 16 vCPUs (AMD EPYC)."]}}